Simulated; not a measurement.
{"formula": "BaSrAu2", "space_group": "P4/mmm", "property": "optical response and colour of a metal", "method": {"name": "r²SCAN", "program": "dft", "known_error": "In our tests on 21 metals, its reflectance near 633 nm missed the measured one by 4 percentage points in the median, but by 19 to 28 in copper, TiN and AuAl₂, and in an earlier test by 38 in VN."}, "notes": ["The spectrum is that of independent particles, without local fields or spin–orbit coupling. The free electrons' damping isn't calculated, but taken as 0.1 eV. The transitions between bands are smeared by 0.1 eV, and their lifetimes, which would smooth peaks and dips, are left out.", "A reflectance is a flat surface's at normal incidence, and the colour is that of its mirror reflection in daylight. They and ε are means over polarisations. The film is free-standing and has that mean ε, and the sunlight is AM1.5G. The sphere is far smaller than the wavelength, and a value for a range is a mean over photon energy. The dip is the lowest clear local minimum from 390 to 750 nm, and its place is only rough.", "r²SCAN puts the filled d bands of Au too high, so any transitions from them begin too low, in a true metal by some tenths of an eV.", "The lowest plasmon is taken as the first energy at which ε₁ rises through zero with an ε₂ under 2, or under 5 if that zero is sharp. The strongest peak of energy loss can lie far higher. Over 8 eV ε₁ often grazes zero, so the plasmon can be many eV wide, and another zero could have counted. Its energy hasn't been tested against measurement."], "structure": {"cell": {"a": 3.907, "c": 7.754}, "sites": [["Ba", "1a", 0, 0, 0], ["Sr", "1b", 0, 0, 0.5], ["Au", "2h", 0.5, 0.5, 0.2683]], "relaxed_in": "r²SCAN", "starting_structure": "a calculated one from the Alexandria database"}, "values": {"unscreened_plasma_energy_of_free_electrons_eV": 4.89, "polarisation_of_plasmon_and_onset": "none, as they are those of the mean ε", "lowest_plasmon_eV": 9.35, "interband_onset_eV": null, "reflectance_percent": {"450 nm": 16, "550 nm": 39, "633 nm": 49, "650 nm": 51}, "permittivity_at_633_nm": {"ε1": -3.1, "ε2": 5.7}, "dip_in_reflectance": {"wavelength_nm": 440, "reflectance_percent": 16}, "interband_ε2": {"0.5 eV": 37, "0.75 eV": 13, "1 eV": 9.5, "1.25 eV": 6.8, "1.5 eV": 6.3, "2 eV": 5.2, "3 eV": 5.1, "5 eV": 5.6}, "plasmonic_quality_−ε1/ε2_at_633_nm": 0.56, "colour_CIELAB": {"L*": 69, "a*": 0, "b*": 29, "C*": 29}, "sunlight_absorbed_by_an_opaque_piece_percent": 43, "daylight_through_a_10_nm_film_percent": 60, "width_of_hyperbolic_range_eV": 0.0, "absorption_of_a_small_sphere_in_water_um2_per_um3": {"400 to 700 nm": 32, "700 to 1350 nm": 12}, "mean_interband_ε2_from_800_to_2500_nm": 12}, "ground_state": {"method": "r²SCAN", "program": "dft", "energy_above_hull_meV_per_atom": 44, "magnetic_order": "none"}, "notes_on_the_results": {"notes": ["The mean ε₁ first rises through zero at 2.56 eV, but with an ε₂ of 3.5 that is too damped to count as a plasmon. With such a loss a zero counts only if its width is under a fifth of its energy, and this one's width is 0.81 eV. The lowest zero that is sharp, or has little loss, is the plasmon at 9.35 eV. By axis, the lowest plasmons are: none under 8 eV (a zero at 2.56 eV is too damped) across c and 6.46 eV (a zero at 2.57 eV is too damped) along c.", "Up to 8 eV, the mean ε₂ of the transitions between bands has local peaks of 8.6 at 3.5 eV and 3.8 at 7.5 eV. It is already over 1 at 0.3 eV, the lowest energy that is looked at, so no onset is given. A clear window, in which it stays under 1 just above the plasmon, is looked for only where the plasmon lies under 5 eV.", "At 633 nm, depending on the polarisation, it reflects 48% across c and 50% along c, a contrast of 2 points.", "Between 0.5 and 5 eV, a small sphere of it in water absorbs with its most prominent peak at 2.42 eV, where its cross-section for each volume is 44 μm² per μm³ and ε is −1.1 + 4.1i for the polarisation that absorbs most. By 5 eV that cross-section has risen further, to 76. The sphere's plasmon needs ε₁ near −3.5 and a small ε₂.", "From 3.92 eV to 4.92 eV, ε₁ is negative for one polarisation and positive for another, and that is the widest of several such stretches. But to count as hyperbolic it has to be larger in size than ε₂ in both, and no such range is 0.05 eV wide. Within that stretch it comes nearest at 4.28 eV, where ε is 1.1 + 5.1i across c and −1.1 + 6.1i along c.", "The remaining notes are on the crystal's structure and ground state.", "Another structure of this formula, one from Alexandria in space group Amm2, lies 31 meV per atom below the crystal."]}, "run_times": {"this_property": ["r²SCAN single point with independent-particle optics (4 atoms, 486 k-points, 74 bands, k·p interpolation between the k-points): 70 s on 4 vCPUs (Intel Xeon)."]}}